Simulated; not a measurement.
{"step": "(Cp)* → cyclo[CCHCHCHCH]* + H*", "abbreviations": {"Cp": "cyclopentadienyl, C5H5"}, "face": "NiSi(010)", "about": "Part of a network of reactions for the thermal atomic layer deposition of NiSi on itself. The slab was cut from the crystal at rev-vdW-DF2's lattice (a = 5.156, b = 3.364, c = 5.600 Å), and is 6.7 Å thick, with its lowest 40% of atoms held and Ni and Si outermost. In rev-vdW-DF2 its surface energy is 16% above that of the lowest face that was tried, (111), at chemical potentials midway between those of the film's equilibria with its two neighbouring solids. In rev-vdW-DF2's tests of this slab with Cl, CO and an adatom, a finer k-mesh than the energies' moved an energy of adsorption by up to 0.01 eV (0.9%), a wider cell (where the site was the same) by 0.05 eV (3.9%), and more held layers by 0.03 eV (2.3%), where the percentages are of those energies' mean size. Large adsorbates in the wide cell also shift the top atoms sideways, by up to 0.5 Å, which those tests don't cover. ", "method": "Plane-wave PAW DFT in our DFT code. rev-vdW-DF2 made the structures and vibrations, from starts that learned potentials proposed, and r²SCAN+rVV10, optB88-vdW and RPBE are single points on those structures. optB88-vdW is close kin to rev-vdW-DF2, so their agreement shows little, and RPBE has no dispersion, so it binds large fragments too weakly. A star marks what is adsorbed. Each fragment is alone in its cell on a clean face, where a film that grows is crowded and rough. Energies are electronic, with no zero-point energy unless they say so. The slab is Ni40Si40, with its lowest 32 atoms held, in a cell of 1.16 nm² by 25 Å, with a dipole correction. Its k-mesh is 2×2 shifted for structures and 3×3 shifted for energies, which are extrapolated from a Gaussian smearing of 0.2 eV. Each energy had a search for lower electronic states. rev-vdW-DF2's also tested for a magnet, and the other methods have spin only where it found one. Wavenumbers are with the slab held still, so by the reduced mass the stretch of a bond to one of its atoms is too low, by up to about half where that atom is much the lighter. Reactants and products are each at their lowest found, and apart, from runs that aren't among those timed here. Atoms count as bonded within 1.22 times the sum of their covalent radii plus 0.1 Å, and hollows of different stacking aren't told apart.", "search": "The learned potential PET-MAD began 18 scans and 40 guesses with the bonds half made, and refined the lowest, which it also tried at 24 other places. Another learned potential climbed from 32 copies of the lowest tops. DFT tried 3 of the lowest paths, and a lower one may exist. Moves between sites and conformers are taken to be faster than the step. One calculator jumped between all these structures, which is the likely cause of any warning on its trajectory's energy.", "known_errors": ["Against 15 barriers of small molecules on Ru, Rh, Ir and NiAl, derived from measurements (three are those of functionals that match molecular beams, one of them RPBE), the mean absolute error was 0.41 eV (46% of the mean size) in rev-vdW-DF2, 0.50 (55%) in r²SCAN+rVV10, 0.35 (39%) in optB88-vdW and 0.16 (18%) in RPBE. On average rev-vdW-DF2 put the 7 from the gas 0.56 eV (77%) too low, the 5 splittings on the surface 0.29 eV (31%) too low and the 3 recombinations 0.28 eV (22%) too high. In rev-vdW-DF2, 29 differences between them of over 0.2 eV (0.87 on average) were 58% off, and 86% had the right sign. So rev-vdW-DF2 missed our pass mark (0.2 eV and 25%, with differences under 50% off and 85% right in sign). RPBE met it. Trends between faces are barely tested. No measured case had a halogen, a precursor or a large ligand, or was on Mo or a silicide.", "A random 162 steps were searched again on PET-MAD alone, about three times as hard and from another seed. In rev-vdW-DF2 its top was over 0.1 eV lower (about 14% of a typical barrier) in 24, and that much higher in 11. Only 10 of the lower ones were converged saddles that lead to the products, and those were at most 0.5 eV lower.", "As a test of the program alone, VASP made r²SCAN+rVV10 single points on the same structures for 1099 steps of smaller fragments without spin. Its barriers differed from our DFT code's by a mean 0.004 eV (0.6% of their mean size), and by at most 0.03."], "outcome": "The top is a saddle that was converged on DFT's forces, with a negative curvature along its mode. DFT relaxations from its two sides gave the structures before and after it. Those could stop at 0.05 eV/Å, so either may be a shelf and no true minimum.", "top_above_the_reactants_eV": {"rev-vdW-DF2": 1.56, "r²SCAN+rVV10": 1.74, "optB88-vdW": 1.51, "RPBE": 1.42, "range": "0.32 eV, 21% of their mean size (0.23 eV without RPBE)"}, "reaction_energy_eV": {"rev-vdW-DF2": 0.31, "r²SCAN+rVV10": 0.28, "optB88-vdW": 0.25, "RPBE": 0.3, "range": "0.06 eV, 21% of their mean size (0.06 eV without RPBE)", "signs": "agree"}, "rates": {"about": "By transition-state theory, at kT/h over the highest in free energy of the top and the two sides, with no tunnelling, diffusion or count of equivalent paths. Where two fragments meet, a constant is per site, and is to be multiplied by both coverages. The adsorbate's atoms vibrate harmonically on a rigid slab, with imaginary modes and those under 50 cm⁻¹ raised to that, which understates the entropy of what is loosely bound.", "°C": [200, 300, 400], "forward": {"rev-vdW-DF2_zero_point_change_to_the_top_eV": -0.21, "rev-vdW-DF2_prefactor_over_the_top_at_300_°C_per_s": "9.9e+13", "log10_rate_constant_per_s": {"rev-vdW-DF2": [-0.6, 2.1, 3.9], "r²SCAN+rVV10": [-2.5, 0.5, 2.6], "optB88-vdW": [0.0, 2.5, 4.3], "RPBE": [0.9, 3.3, 5.0], "range": [3.4, 2.8, 2.4], "range_without_RPBE": [2.5, 2.0, 1.7]}}, "backward": {"rev-vdW-DF2_zero_point_change_to_the_top_eV": -0.1, "rev-vdW-DF2_prefactor_over_the_top_at_300_°C_per_s": "1.2e+13", "log10_rate_constant_per_s": {"rev-vdW-DF2": [0.8, 2.9, 4.5], "r²SCAN+rVV10": [-1.5, 1.1, 2.9], "optB88-vdW": [0.6, 2.8, 4.4], "RPBE": [2.1, 4.0, 5.4], "range": [3.6, 2.9, 2.5], "range_without_RPBE": [2.3, 1.8, 1.6]}}}, "in_rev-vdW-DF2": {"apart": {"(Cp)*": "C to 1 Si (×3); C to 1 Ni (×2)", "cyclo[CCHCHCHCH]*": "C to 2 Si; C to 1 Si; C to 1 Ni", "H*": "H to 1 Si"}, "along_the_path": {"before": {"eV_against_the_top_on_the_structures_mesh": -0.14, "parting_C5–H6_Å": 1.17, "bonded": "C to 1 Si (×2)"}, "top": {"eV_against_the_top_on_the_structures_mesh": 0.0, "parting_C5–H6_Å": 1.56, "bonded": "C to 1 Si (×2); H to 1 Ni"}, "after": {"eV_against_the_top_on_the_structures_mesh": -0.71, "parting_C5–H6_Å": 2.75, "bonded": "C to 1 Si (×2); H to 2 Ni"}}, "at_the_top": {"bonds_to_the_slab_Å": {"C5–Si(s)": [1.91], "H6–Ni(s)": [1.64], "C7–Si(s)": [1.95]}, "own_bonds_Å": {"C1–C3": 1.43, "C3–C5": 1.4, "C5–C7": 1.52, "C1–C9": 1.37, "C7–C9": 1.47}, "bader_charge_e": -1.14, "bader_charges_e": {"C1": -0.02, "C3": -0.01, "C5": -0.68, "C7": -0.59, "C9": -0.04}, "work_function_eV": {"clean": 5.01, "with_it": 4.45}, "d_band_centre_of_the_bonded_atoms_when_clean_eV": -1.77, "largest_move_of_a_slab_atom_Å": 0.16, "wavenumbers_cm-1": "565i 71 108 170 263 294 389 517 559 713 748 754 806 837 887 919 928 968 1006 1054 1086 1141 1212 1345 1375 1482 2811 3100 3112 3129", "structure_Å": "C1 0.00 0.00 3.64; H2 0.42 -0.18 4.63; C3 -0.57 -1.00 2.80; H4 -0.62 -2.07 3.05; C5 -0.93 -0.45 1.57; H6 0.34 -0.97 0.82; C7 -0.70 1.04 1.69; H8 -1.67 1.59 1.63; C9 -0.04 1.21 3.00; H10 0.31 2.17 3.39; Si(s) -1.98 -0.85 0.03; Ni(s) 1.50 -1.75 -0.03; Si(s) 0.16 1.68 0.06"}}, "run_times": ["a search for a fragment's poses with the learned potential PET-MAD (90 atoms): 643 s on 16 vCPUs (AMD EPYC).", "a search for a step's saddles with the learned potential PET-MAD (90 atoms): 1,091 s on 16 vCPUs (AMD EPYC).", "rev-vdW-DF2 search for a saddle and its ends in our DFT code, with the learned potential PET-MAD choosing the steps, 2 runs (90 atoms): 586 to 1,244 s each on 16 vCPUs (AMD EPYC).", "rev-vdW-DF2 relaxation of a slab in our DFT code (80 atoms): 40 s on 16 vCPUs (Intel Xeon).", "rev-vdW-DF2 single point on a slab in our DFT code, with a search for lower electronic states, 3 runs (80 to 90 atoms): 38 to 832 s each on 16 vCPUs (Intel Xeon).", "r²SCAN+rVV10 single point on a slab in our DFT code, with a search for lower electronic states, 2 runs (80 to 90 atoms): 258 to 477 s each on 16 vCPUs (AMD EPYC, Intel Xeon).", "optB88-vdW single point on a slab in our DFT code, with a search for lower electronic states, 2 runs (80 to 90 atoms): 35 to 58 s each on 16 vCPUs (AMD EPYC).", "RPBE single point on a slab in our DFT code, with a search for lower electronic states, 2 runs (80 to 90 atoms): 28 to 40 s each on 16 vCPUs (AMD EPYC).", "searches for saddles and their ends with a learned potential, and not DFT (90 atoms): 13 s on one shared H100.", "rev-vdW-DF2 force constants of an adsorbate by finite differences in our DFT code, 2 runs (90 atoms): 465 to 924 s each on 16 vCPUs (AMD EPYC)."]}